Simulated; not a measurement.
{"formula": "Fr3NaMn2Cl8", "space_group": "P-3m1", "property": "Bader charges", "method": {"name": "r²SCAN+U+rVV10 (U = 1.7 eV on Mn), with Bader's analysis of the density", "program": "our DFT code", "known_error": "In our tests on over 100 crystals, our DFT code's and VASP's mean charges of an element differed by 0.01 e in the median, and by about 0.3 e at most, in perchlorates, where our DFT code's match a calculation with all the electrons."}, "notes": ["A Bader charge is not an oxidation state: in a salt it's usually smaller, and in an alloy it also counts how the atoms share the space.", "Our own script averages the atoms' charges, and gives any maximum of the density on a bond between two like atoms of a non-metal or metalloid to those atoms.", "The values leave out spin–orbit coupling.", "The remaining notes are on the crystal's structure and ground state.", "Nearly all the compounds of Fr from which the hull is built are copies of like elements' compounds, so a missing competing phase is likelier than usual.", "In our tests on five chlorides and bromides, the gap in r²SCAN with a U was up to 1.5 eV too narrow.", "r²SCAN+U+rVV10 can choose the wrong magnetic order, or give one to a crystal that really has none."], "values": {"mean_charges_e": {"Fr": 0.89, "Na": 0.88, "Mn": 1.4, "Cl": -0.79}, "mean_basin_volumes_Å3": {"Fr": 43.3, "Na": 8.9, "Mn": 14.0, "Cl": 35.9}}, "structure": {"cell": {"a": 7.346, "c": 9.716}, "sites": [["Fr", "1a", 0, 0, 0], ["Fr", "2d", "1/3", "2/3", 0.372], ["Na", "1b", 0, 0, 0.5], ["Mn", "2d", "1/3", "2/3", 0.7875], ["Cl", "2d", "1/3", "2/3", 0.025], ["Cl", "6i", 0.1647, 0.8353, 0.6826]], "relaxed_in": "r²SCAN+U+rVV10 (U = 1.7 eV on Mn)", "starting_structure": "a guess, made by putting other elements into another crystal's structure, with its cell estimated from like compounds, by learned potentials and a fit to DFT's volumes"}, "ground_state": {"method": "r²SCAN+U+rVV10", "program": "our DFT code", "energy_above_hull_meV_per_atom": 46, "magnetic_order": "antiferromagnetic"}, "run_times": {"this_property": ["Our DFT code, r²SCAN+U+rVV10 single point with Bader charges (14 atoms, 100 k-points, spin-polarised): 47 s on 16 vCPUs (Intel Xeon)."]}}